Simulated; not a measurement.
{"formula": "SrCu3Pd4O12", "space_group": "Im-3", "property": "electric field gradients and quadrupole couplings", "method": {"name": "r²SCAN+U (U = 3 eV on Cu)", "program": "dft", "known_error": "In our tests on 74 crystals, none a known magnet or with a U, 83 quadrupole couplings lay typically 10% from the measured ones, but small ones can be far off, and in four salts with nearly degenerate d orbitals Fe's Mössbauer splittings were mostly 1.6 to 3 times too large."}, "notes": ["The gradients are for atoms at rest. Vzz is the tensor's principal value of largest size. A coupling is the size of eQVzz/h, for the isotope's tabulated quadrupole moment Q (Stone, IAEA, INDC(NDS)-0833, 2021).", "The gradients are those of the magnetic state, whose order, uneven filling of the orbitals or slight distortion can give a site a gradient or an asymmetry that the structure's symmetry forbids. Where it makes a site's atoms differ, the largest is given. An NQR line leaves out the hyperfine field of that order, which would split it.", "The remaining notes are on the crystal's structure and ground state.", "r²SCAN+U can choose the wrong magnetic order, or give one to a crystal that really has none."], "caution": "Some of these results are doubtful; see the notes after them.", "structure": {"cell": {"a": 7.496}, "sites": [["Sr", "2a", 0, 0, 0], ["Cu", "6b", 0, 0.5, 0.5], ["Pd", "8c", 0.25, 0.25, 0.25], ["O", "24g", 0, 0.1734, 0.3101]], "relaxed_in": "r²SCAN+U (U = 3 eV on Cu)", "starting_structure": "a calculated one from the Alexandria database"}, "values": {"sites": {"Sr": {"Vzz_1e21_V_per_m2": 0.0}, "Cu": {"Vzz_1e21_V_per_m2": -8.02, "asymmetry": 0.16, "Vzz_axis": "along ⟨100⟩", "isotope": "63Cu", "quadrupole_coupling_size_MHz": 42.6, "highest_NQR_line_MHz": 21.4}, "Pd": {"Vzz_1e21_V_per_m2": null}, "O": {"Vzz_1e21_V_per_m2": -16.1, "asymmetry": 0.69, "isotope": "17O", "quadrupole_coupling_size_MHz": 9.95, "highest_NQR_line_MHz": 2.77}}}, "ground_state": {"method": "r²SCAN+U", "program": "dft", "energy_above_hull_meV_per_atom": 10, "magnetic_order": "ferromagnetic", "kind_of_order_is_decided_in_this_method": false}, "notes_on_the_results": {"notes": ["In 10²¹ V/m², Vzz comes out as −5.06 (asymmetry 0.00) at Pd. That isn't given as a value, since it's what is left of large parts that cancel, on which our codes have disagreed.", "By Löwdin's projections, Cu's d orbitals hold 9.27 electrons, and dxy + dx²−y² − (dxz + dyz)/2 − dz² is −0.61, with z along the axis of Vzz. These counts move charge from anions to cations, so they compare only between sites with like neighbours, and to about 0.03 electron. A positive imbalance makes Vzz more positive, but uneven p orbitals, which aren't counted, often outweigh it.", "At O, a coarser mesh of k-points may change the gradient by up to a quarter, or by 0.04 × 10²¹ V/m² where it is small.", "The remaining notes are on the crystal's structure and ground state.", "The magnetic order is undecided, since the lowest states are too close to rank with confidence.", "The electrons with a U may settle in several states, and this is the lowest that a search found in this cell.", "The crystal comes out as a metal with its U, which suits insulators: a U favours moments, and an order of charges or orbitals that would open a gap can be missed."]}, "run_times": {"this_property": ["r²SCAN+U single point with electric field gradients, 2 runs (20 atoms, spin-polarised): 28 s (864 k-points) and 29 s (8×8×8 k-mesh) on 16 vCPUs.", "r²SCAN+U single point (20 atoms, 8×8×8 k-mesh, spin-polarised): 35 s on 16 vCPUs (AMD EPYC).", "Together these used 25 vCPU-minutes."]}}